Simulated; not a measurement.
{"material": "amorphous Ga₅₀In₅₀ oxide", "family": "amorphous oxide semiconductors", "design": {"base": "In", "second": "Ga", "second_percent": 50, "third": null, "third_percent": 0, "fourth": null, "fourth_percent": 0}, "nominal_atomic_percent": {"Ga": 20.0, "In": 20.0, "O": 60.0}, "method": "One cell of this glass, which learned potentials quenched from the melt and DFT then relaxed. One cell's values scatter about the glass's. Springs kept the hot anions from pairing. So fast a quench leaves more disorder than a real glass has, and the composition may really crystallise or unmix. VASP then calculated the cells in r²SCAN+rVV10 at one k-point, without spin. A cell counts as relaxed if no force is over 0.15 eV/Å. A learned potential proposes how the ions follow a strain or a field, and directions in which it slides are pinned. That can leave one cell's modulus a fifth too high. The moduli are Voigt's averages, an upper bound. Neighbours are counted within 1.32 times the cation's usual distance to its three nearest anions, and their means are over the cations. The mean bond length averages each kind of bond's median. The formation energy is from the elements' crystals and molecules, whose runs had their own cutoff and k-meshes, with no correction. The electrons' responses are plain r²SCAN's. The spectrum is of independent electrons on a finer mesh, with the empty bands raised by HSE06's shift. Tauc's line is fitted where α is 30,000 to 200,000 per cm, and no gap is given where it ends well below the cells' lowest transitions. The index is at 633 nm, from ε∞ in a finite field, with that spectrum's dispersion.", "check_against_measurements": {"summary": "Against measurements on dense films and bulk glasses of oxides and oxynitrides, this method's mean error, and its root-mean-square error in a change, were: density 1% low and 5% (45 cases); Young's modulus 18% low and 21% (29 cases); index 1% high and 3% (34 cases); dielectric constant κ 3% low and 37% (76 cases); Tauc gap 13% low and 23% (31 cases, and 1 with no value). Over amorphous materials of all sorts, they were 1% high and 2% for 50 bond lengths, and 1% high and 13% for 53 coordination numbers. No formation energy or thermal conductivity was compared.", "properties": {"density": {"bar": "met", "least_change_taken_as_resolved": "12%"}, "Young's modulus": {"bar": "missed, with an error in a change of 21% (23% among films), against a bar of 11% and 64% for predicting no change", "least_change_taken_as_resolved": "26%"}, "refractive index": {"bar": "missed, with an error in a change of 4.1% among films, against a bar of 3.5% and 19% for predicting no change", "least_change_taken_as_resolved": "7%"}, "dielectric constant κ": {"bar": "missed, with an error in a change of 37% (45% among films), against a bar of 15% and 90% for predicting no change", "least_change_taken_as_resolved": "57%"}, "mean bond length": {"bar": "missed, with an error in a change of 2.7% among films, against a bar of 2% and 22% for predicting no change", "least_change_taken_as_resolved": "4%"}, "mean coordination number": {"bar": "missed, with an error in a change of 13% (15% among films), against a bar of 10% and 69% for predicting no change", "least_change_taken_as_resolved": "17%"}}}, "atoms_in_the_cell": {"Ga": 20, "In": 20, "O": 60}, "density_g_per_cm3": 5.989, "youngs_modulus_gpa": 96.914, "mean_coordination": 4.95, "mean_bond_length_angstrom": 2.028, "formation_energy_ev_per_atom": -1.876, "static_dielectric_constant": 14.088, "bulk_modulus_gpa": 98.544, "shear_modulus_gpa": 36.268, "hse06_gap_between_levels_at_gamma_ev": 2.449, "failures": [], "structure_from_the_learned_potential": {"cubic_cell_side_angstrom": 10.956, "positions_angstrom": {"Ga": [[8.433, 1.914, 4.912], [2.615, 2.347, 2.168], [2.51, 9.522, 1.163], [3.779, 1.715, 7.137], [2.632, 10.154, 9.227], [4.436, 6.029, 2.894], [10.618, 8.23, 0.837], [9.302, 0.173, 8.883], [6.995, 0.437, 6.649], [4.836, 9.622, 7.17], [8.213, 9.832, 2.247], [6.382, 4.278, 10.318], [1.488, 4.454, 0.03], [1.383, 7.305, 9.446], [7.417, 1.68, 0.214], [4.806, 4.806, 8.035], [5.325, 8.803, 3.024], [10.765, 3.194, 8.382], [7.697, 8.842, 8.361], [7.793, 3.486, 7.863]], "In": [[6.91, 4.548, 2.938], [5.485, 9.924, 10.673], [6.041, 1.075, 3.309], [0.669, 5.374, 6.157], [3.977, 6.641, 0.037], [6.632, 6.628, 6.419], [7.419, 7.188, 0.757], [9.472, 6.158, 8.895], [3.218, 7.341, 5.69], [0.198, 9.255, 3.908], [3.478, 3.563, 4.808], [0.608, 1.413, 6.213], [10.95, 8.678, 6.857], [3.899, 1.857, 10.222], [9.137, 6.726, 3.921], [10.876, 3.157, 3.131], [3.094, 10.747, 4.476], [1.296, 5.906, 3.107], [9.352, 4.31, 0.623], [10.499, 0.613, 1.192]], "O": [[4.353, 9.537, 8.923], [2.934, 6.126, 1.872], [5.071, 10.325, 3.957], [9.442, 4.347, 7.763], [4.945, 3.358, 9.293], [7.097, 8.445, 2.704], [9.482, 2.538, 1.689], [0.699, 10.395, 5.651], [2.323, 5.668, 9.881], [4.514, 8.967, 1.338], [2.809, 1.039, 8.539], [3.995, 1.711, 3.196], [0.999, 3.433, 6.992], [4.105, 3.472, 6.785], [10.608, 5.135, 4.303], [7.172, 0.331, 1.706], [2.16, 9.604, 3.017], [5.668, 6.202, 1.485], [9.601, 8.356, 5.097], [9.771, 10.518, 2.878], [9.619, 9.371, 8.391], [10.929, 7.532, 2.569], [1.157, 7.592, 5.358], [4.928, 4.455, 3.613], [6.427, 8.814, 6.867], [1.506, 8.937, 8.456], [10.943, 3.789, 10.079], [2.744, 3.105, 0.489], [0.336, 6.608, 7.834], [5.156, 0.522, 6.809], [2.673, 1.525, 5.599], [10.199, 2.197, 4.836], [7.533, 0.285, 4.89], [10.475, 1.371, 8.083], [7.372, 5.91, 4.634], [6.786, 3.398, 0.999], [3.047, 10.91, 10.93], [4.556, 6.407, 7.004], [1.062, 1.408, 2.331], [7.535, 10.806, 8.295], [8.498, 5.697, 2.121], [8.875, 8.715, 0.877], [7.718, 3.0, 9.652], [7.23, 2.716, 3.814], [6.855, 8.511, 10.055], [5.752, 0.98, 10.594], [10.754, 7.012, 10.42], [8.106, 5.56, 10.423], [4.554, 7.459, 4.023], [6.59, 4.754, 7.465], [9.033, 0.711, 10.627], [5.355, 5.773, 9.728], [1.974, 3.646, 3.343], [2.49, 5.454, 5.021], [2.554, 8.16, 10.762], [8.221, 7.186, 7.694], [0.371, 4.737, 1.504], [3.417, 9.371, 6.089], [7.851, 2.117, 6.685], [0.626, 9.789, 0.65]]}}, "structure_relaxed_by_dft": {"cubic_cell_side_angstrom": 10.884, "positions_angstrom": {"Ga": [[8.462, 1.855, 4.847], [2.651, 2.372, 2.197], [2.472, 9.516, 1.143], [3.781, 1.664, 7.1], [2.626, 10.037, 9.185], [4.319, 5.891, 2.848], [10.515, 8.252, 0.728], [9.237, 0.088, 8.898], [6.998, 0.347, 6.577], [4.791, 9.532, 7.099], [8.153, 9.771, 2.174], [6.373, 4.302, 10.24], [1.53, 4.565, 0.147], [1.399, 7.255, 9.305], [7.343, 1.695, 0.152], [4.768, 4.816, 8.035], [5.342, 8.615, 3.028], [10.715, 3.077, 8.475], [7.622, 8.729, 8.32], [7.776, 3.451, 7.752]], "In": [[6.835, 4.484, 2.928], [5.481, 9.911, 10.638], [6.033, 1.004, 3.303], [0.428, 5.052, 6.202], [4.0, 6.738, 0.046], [6.544, 6.585, 6.349], [7.355, 7.128, 0.729], [9.431, 6.108, 8.812], [3.114, 7.274, 5.679], [0.171, 9.267, 3.843], [3.394, 3.608, 4.917], [0.652, 1.344, 6.262], [10.813, 8.586, 6.768], [3.844, 1.886, 10.16], [8.962, 6.777, 3.85], [10.86, 3.22, 3.148], [3.153, 10.678, 4.391], [1.211, 6.107, 3.23], [9.314, 4.33, 0.67], [10.446, 0.702, 1.203]], "O": [[4.359, 9.461, 8.867], [2.815, 6.135, 1.84], [5.121, 10.145, 3.965], [9.49, 4.287, 7.647], [4.901, 3.409, 9.314], [7.154, 8.303, 2.743], [9.435, 2.57, 1.74], [0.613, 10.302, 5.653], [2.371, 5.683, 9.806], [4.537, 8.799, 1.316], [2.769, 1.003, 8.485], [3.997, 1.513, 3.076], [1.078, 3.275, 7.114], [4.143, 3.426, 6.813], [10.44, 5.14, 4.301], [7.0, 0.24, 1.603], [2.135, 9.603, 2.949], [5.615, 6.109, 1.503], [9.507, 8.327, 5.085], [9.668, 10.522, 2.846], [9.559, 9.215, 8.411], [10.703, 7.587, 2.474], [1.214, 7.63, 4.884], [4.828, 4.32, 3.583], [6.407, 8.763, 6.763], [1.511, 8.857, 8.297], [0.009, 3.868, 10.084], [2.727, 3.143, 0.517], [0.343, 6.576, 7.655], [5.15, 0.493, 6.699], [2.684, 1.508, 5.545], [10.222, 2.246, 4.88], [7.567, 0.213, 4.816], [10.426, 1.28, 8.132], [7.281, 5.826, 4.596], [6.753, 3.376, 0.984], [3.113, 10.863, 10.881], [4.494, 6.395, 6.987], [1.075, 1.453, 2.355], [7.482, 10.692, 8.267], [8.4, 5.674, 2.096], [8.763, 8.725, 0.738], [7.723, 3.011, 9.552], [7.214, 2.654, 3.777], [6.74, 8.407, 9.979], [5.724, 1.018, 10.372], [10.711, 6.963, 10.304], [8.072, 5.534, 10.334], [4.51, 7.295, 4.029], [6.562, 4.731, 7.421], [8.96, 0.731, 10.601], [5.361, 5.829, 9.675], [2.033, 3.691, 3.36], [2.31, 5.366, 5.269], [2.523, 8.209, 10.623], [8.168, 7.096, 7.598], [0.367, 4.822, 1.587], [3.351, 9.306, 6.033], [7.854, 2.044, 6.622], [0.605, 9.822, 0.56]]}}, "run_times": ["melt and quench on the learned potential PET-MAD-S 1.6 (with VASP's single points, to correct its pressure), 6 runs (100 atoms): 2,071 to 4,594 s each on 16 vCPUs (AMD EPYC, Intel Xeon).", "r²SCAN+rVV10 relaxation in VASP, 6 runs (100 atoms): 2,910 to 10,028 s each on 16 vCPUs (AMD EPYC).", "r²SCAN response to a field in VASP, 4 runs (100 atoms): 2,251 to 3,673 s each on 16 vCPUs (AMD EPYC).", "r²SCAN+rVV10 force constants in VASP, 4 runs (100 atoms): 1,287 to 2,218 s each on 16 vCPUs (AMD EPYC).", "r²SCAN+rVV10 elastic constants in VASP, 6 runs (100 atoms): 2,018 to 4,348 s each on 16 vCPUs (AMD EPYC).", "HSE06 levels in VASP, 4 runs (100 atoms): 145 to 327 s each on 16 vCPUs (AMD EPYC).", "r²SCAN optical spectrum in VASP, 4 runs (100 atoms): 1,537 to 2,785 s each on 16 vCPUs (AMD EPYC)."]}